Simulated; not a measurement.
{"material": "amorphous In₅₉Ga₂₂Al₁₉ oxide", "family": "amorphous oxide semiconductors", "design": {"base": "In", "second": "Ga", "second_percent": 22, "third": "Al", "third_percent": 19, "fourth": null, "fourth_percent": 0}, "nominal_atomic_percent": {"Al": 7.6, "Ga": 8.8, "In": 23.6, "O": 60.0}, "method": "One cell of this glass, which learned potentials quenched from the melt and DFT then relaxed. One cell's values scatter about the glass's. Springs kept the hot anions from pairing. So fast a quench leaves more disorder than a real glass has, and the composition may really crystallise or unmix. VASP then calculated the cells in r²SCAN+rVV10 at one k-point, without spin. A cell counts as relaxed if no force is over 0.15 eV/Å. A learned potential proposes how the ions follow a strain or a field, and directions in which it slides are pinned. That can leave one cell's modulus a fifth too high. The moduli are Voigt's averages, an upper bound. Neighbours are counted within 1.32 times the cation's usual distance to its three nearest anions, and their means are over the cations. The mean bond length averages each kind of bond's median. The formation energy is from the elements' crystals and molecules, whose runs had their own cutoff and k-meshes, with no correction. The electrons' responses are plain r²SCAN's. The spectrum is of independent electrons on a finer mesh, with the empty bands raised by HSE06's shift. Tauc's line is fitted where α is 30,000 to 200,000 per cm, and no gap is given where it ends well below the cells' lowest transitions. The index is at 633 nm, from ε∞ in a finite field, with that spectrum's dispersion.", "check_against_measurements": {"summary": "Against measurements on dense films and bulk glasses of oxides and oxynitrides, this method's mean error, and its root-mean-square error in a change, were: density 1% low and 5% (45 cases); Young's modulus 18% low and 21% (29 cases); index 1% high and 3% (34 cases); dielectric constant κ 3% low and 37% (76 cases); Tauc gap 13% low and 23% (31 cases, and 1 with no value). Over amorphous materials of all sorts, they were 1% high and 2% for 50 bond lengths, and 1% high and 13% for 53 coordination numbers. No formation energy or thermal conductivity was compared.", "properties": {"density": {"bar": "met", "least_change_taken_as_resolved": "12%"}, "Young's modulus": {"bar": "missed, with an error in a change of 21% (23% among films), against a bar of 11% and 64% for predicting no change", "least_change_taken_as_resolved": "26%"}, "refractive index": {"bar": "missed, with an error in a change of 4.1% among films, against a bar of 3.5% and 19% for predicting no change", "least_change_taken_as_resolved": "7%"}, "dielectric constant κ": {"bar": "missed, with an error in a change of 37% (45% among films), against a bar of 15% and 90% for predicting no change", "least_change_taken_as_resolved": "57%"}, "mean bond length": {"bar": "missed, with an error in a change of 2.7% among films, against a bar of 2% and 22% for predicting no change", "least_change_taken_as_resolved": "4%"}, "mean coordination number": {"bar": "missed, with an error in a change of 13% (15% among films), against a bar of 10% and 69% for predicting no change", "least_change_taken_as_resolved": "17%"}}}, "atoms_in_the_cell": {"Al": 8, "Ga": 9, "In": 23, "O": 60}, "density_g_per_cm3": 5.857, "youngs_modulus_gpa": 115.878, "mean_coordination": 5.1, "mean_bond_length_angstrom": 2.034, "formation_energy_ev_per_atom": -2.114, "bulk_modulus_gpa": 94.728, "shear_modulus_gpa": 44.702, "failures": [], "structure_from_the_learned_potential": {"cubic_cell_side_angstrom": 10.834, "positions_angstrom": {"Al": [[6.959, 5.65, 3.885], [8.017, 3.502, 9.675], [6.111, 2.777, 7.379], [5.562, 1.74, 10.149], [1.237, 7.289, 0.296], [5.398, 7.037, 5.544], [7.637, 8.864, 4.313], [9.643, 4.81, 3.018]], "Ga": [[4.801, 6.674, 10.451], [9.941, 0.959, 10.547], [4.591, 8.212, 7.816], [10.163, 6.436, 8.731], [4.359, 9.679, 4.965], [6.908, 5.871, 8.293], [6.088, 1.094, 4.507], [9.523, 8.835, 0.022], [3.243, 0.691, 6.805]], "In": [[0.638, 5.24, 5.741], [4.029, 4.081, 4.997], [3.019, 6.986, 2.972], [7.82, 6.121, 0.755], [1.814, 8.12, 5.93], [2.431, 1.588, 10.047], [3.795, 1.251, 2.593], [0.125, 2.227, 7.85], [8.958, 0.325, 2.96], [10.182, 7.977, 3.356], [9.415, 8.491, 7.126], [0.545, 2.603, 2.704], [6.871, 9.614, 9.921], [1.247, 10.29, 2.074], [1.466, 9.489, 8.723], [6.384, 3.088, 2.046], [3.228, 4.234, 8.274], [8.951, 2.941, 5.466], [3.209, 4.435, 1.121], [0.579, 0.367, 5.306], [7.573, 0.361, 6.987], [0.043, 4.114, 10.709], [3.947, 9.346, 0.645]], "O": [[2.803, 0.337, 0.862], [4.623, 7.407, 1.265], [9.018, 8.178, 5.157], [7.334, 1.612, 3.081], [0.502, 6.051, 10.061], [3.482, 4.903, 3.145], [8.365, 4.606, 4.247], [7.773, 9.491, 8.042], [3.552, 5.38, 10.038], [9.798, 3.691, 1.675], [9.53, 2.519, 9.646], [1.705, 1.705, 6.489], [2.593, 4.957, 6.338], [0.565, 0.583, 9.472], [4.53, 2.65, 1.179], [6.925, 2.746, 10.824], [2.241, 8.543, 10.437], [4.54, 3.301, 6.912], [6.47, 1.452, 8.527], [10.206, 3.917, 6.796], [2.798, 8.059, 7.727], [5.482, 0.046, 10.805], [10.366, 8.389, 9.233], [1.866, 6.145, 1.431], [1.622, 3.061, 0.882], [7.169, 4.001, 8.16], [3.046, 0.086, 8.527], [6.671, 5.131, 2.208], [1.043, 7.066, 4.326], [10.502, 0.856, 1.478], [8.706, 10.495, 10.686], [7.908, 8.017, 0.024], [8.499, 6.678, 7.961], [8.372, 9.198, 2.74], [0.393, 9.582, 6.808], [5.696, 5.322, 5.046], [10.822, 9.963, 3.72], [0.06, 8.432, 1.198], [7.027, 2.231, 5.939], [9.547, 1.135, 6.739], [5.441, 6.53, 7.366], [0.256, 4.366, 3.9], [5.092, 8.375, 9.571], [0.194, 6.799, 7.093], [6.36, 5.801, 10.068], [1.425, 3.348, 9.062], [4.156, 2.565, 9.45], [5.439, 8.781, 6.261], [5.019, 10.589, 3.481], [6.652, 7.402, 4.237], [1.895, 1.194, 3.417], [4.981, 2.541, 3.869], [9.228, 6.374, 2.375], [10.048, 1.715, 4.16], [4.907, 0.571, 6.034], [2.793, 9.016, 2.466], [8.92, 4.975, 10.15], [7.382, 10.497, 4.98], [3.835, 7.641, 4.806], [2.645, 10.101, 5.549]]}}, "structure_relaxed_by_dft": {"cubic_cell_side_angstrom": 10.801, "positions_angstrom": {"Al": [[6.921, 5.63, 3.886], [8.009, 3.508, 9.633], [6.049, 2.729, 7.387], [5.526, 1.785, 10.203], [1.246, 7.268, 0.28], [5.362, 7.001, 5.553], [7.622, 8.815, 4.287], [9.605, 4.789, 2.994]], "Ga": [[4.787, 6.673, 10.43], [9.913, 0.975, 10.521], [4.553, 8.21, 7.814], [10.079, 6.382, 8.702], [4.341, 9.624, 4.926], [6.854, 5.844, 8.251], [6.084, 1.078, 4.491], [9.48, 8.813, 0.018], [3.265, 0.724, 6.781]], "In": [[0.618, 5.227, 5.719], [4.002, 4.043, 4.976], [2.999, 6.951, 2.967], [7.792, 6.114, 0.744], [1.789, 8.095, 5.913], [2.436, 1.585, 9.995], [3.797, 1.235, 2.566], [0.115, 2.227, 7.822], [8.943, 0.308, 2.954], [10.17, 7.944, 3.324], [9.387, 8.463, 7.099], [0.555, 2.594, 2.693], [6.844, 9.648, 9.895], [1.251, 10.251, 2.058], [1.455, 9.466, 8.704], [6.4, 3.089, 2.059], [3.217, 4.254, 8.232], [8.905, 2.917, 5.455], [3.236, 4.411, 1.098], [0.607, 0.367, 5.278], [7.53, 0.347, 6.969], [0.082, 4.124, 10.672], [3.963, 9.33, 0.679]], "O": [[2.788, 0.34, 0.852], [4.616, 7.377, 1.295], [9.004, 8.119, 5.124], [7.353, 1.624, 3.095], [0.519, 6.045, 10.006], [3.492, 4.869, 3.119], [8.33, 4.584, 4.227], [7.751, 9.457, 8.032], [3.533, 5.385, 10.001], [9.766, 3.681, 1.643], [9.517, 2.534, 9.61], [1.707, 1.723, 6.469], [2.585, 4.965, 6.304], [0.565, 0.579, 9.439], [4.576, 2.605, 1.128], [6.943, 2.765, 0.008], [2.257, 8.534, 10.425], [4.469, 3.208, 6.875], [6.428, 1.418, 8.547], [10.156, 3.918, 6.78], [2.761, 8.031, 7.717], [5.466, 0.075, 0.044], [10.322, 8.364, 9.199], [1.856, 6.113, 1.419], [1.645, 3.048, 0.883], [7.115, 3.967, 8.135], [3.061, 0.086, 8.5], [6.632, 5.134, 2.204], [1.05, 7.029, 4.3], [10.489, 0.865, 1.482], [8.666, 10.487, 10.691], [7.857, 8.001, 10.801], [8.433, 6.652, 7.871], [8.343, 9.152, 2.707], [0.389, 9.564, 6.778], [5.671, 5.285, 5.061], [10.794, 9.922, 3.704], [0.071, 8.409, 1.189], [6.984, 2.217, 5.938], [9.501, 1.13, 6.731], [5.344, 6.484, 7.37], [0.254, 4.354, 3.876], [5.078, 8.385, 9.568], [0.182, 6.773, 7.069], [6.332, 5.77, 10.041], [1.425, 3.353, 9.028], [4.152, 2.603, 9.417], [5.429, 8.743, 6.259], [5.024, 10.536, 3.444], [6.616, 7.371, 4.243], [1.91, 1.195, 3.424], [4.968, 2.52, 3.837], [9.203, 6.352, 2.346], [10.031, 1.711, 4.153], [4.929, 0.539, 6.012], [2.803, 8.998, 2.495], [8.916, 5.004, 10.06], [7.386, 10.445, 4.958], [3.815, 7.609, 4.801], [2.641, 10.081, 5.537]]}}, "run_times": ["melt and quench on the learned potential PET-MAD-S 1.6 (with VASP's single points, to correct its pressure), 6 runs (100 atoms): 3,102 to 4,606 s each on 16 vCPUs (AMD EPYC).", "r²SCAN+rVV10 relaxation in VASP, 6 runs (100 atoms): 777 to 4,265 s each on 16 vCPUs (AMD EPYC, Intel Xeon).", "r²SCAN response to a field in VASP, 4 runs (100 atoms): 1,241 to 2,510 s each on 16 vCPUs (AMD EPYC, Intel Xeon).", "r²SCAN+rVV10 force constants in VASP, 4 runs (100 atoms): 1,228 to 1,879 s each on 16 vCPUs (AMD EPYC, Intel Xeon).", "r²SCAN+rVV10 elastic constants in VASP, 6 runs (100 atoms): 2,262 to 3,238 s each on 16 vCPUs (AMD EPYC, Intel Xeon).", "HSE06 levels in VASP, 4 runs (100 atoms): 167 to 447 s each on 16 vCPUs (AMD EPYC, Intel Xeon).", "r²SCAN optical spectrum in VASP, 4 runs (100 atoms): 1,915 to 2,677 s each on 16 vCPUs (AMD EPYC, Intel Xeon)."]}